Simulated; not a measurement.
{"formula": "BaVSbO6", "space_group": "P-31c", "property": "Mössbauer parameters", "of": {"nucleus": "121Sb"}, "method": {"name": "r²SCAN", "program": "dft", "known_error": "In our tests its isomer shifts missed 16 measured ones by 0.5 mm/s on average, and its quadrupole couplings missed 83 measured ones of various elements, three of them Sb's, by 10% in the median."}, "notes": ["The parameters are for atoms at rest. Velocities are for the γ ray of 37.13 keV. The coupling is eQVzz, for the ground level's tabulated quadrupole moment Q of −543 mb (Stone, IAEA, INDC(NDS)-0833, 2021).", "The isomer shift is against InSb, from the density at the nucleus by a straight line that is fitted to the measured shifts of 16 sites. In our tests that line put InSb itself at +0.47 mm/s, and not at zero. How well it ranks similar crystals hasn't been tested.", "Spin–orbit coupling is left out, which can move the gradients at and beside Sb. In our tests it moved some heavy elements' by next to nothing, and Bi's in Bi₂Se₃ by over half.", "The remaining notes are on the crystal's structure and ground state.", "The gap in r²SCAN is typically 20 to 30% too narrow, by our tests."], "structure": {"cell": {"a": 5.197, "c": 11.428}, "sites": [["Ba", "2b", 0, 0, 0], ["V", "2c", "1/3", "2/3", 0.25], ["Sb", "2d", "2/3", "1/3", 0.25], ["O", "12i", 0.0142, 0.4034, 0.1543]], "relaxed_in": "r²SCAN", "starting_structure": "a calculated one from the Alexandria database"}, "values": {"sites": {"Sb": {"isomer_shift_mm_per_s": 7.7, "quadrupole_coupling_mm_per_s": -0.36, "Vzz_1e21_V_per_m2": 0.83, "asymmetry": 0, "Vzz_axis": "along c"}}}, "ground_state": {"method": "r²SCAN", "program": "dft", "energy_above_hull_meV_per_atom": 90, "magnetic_order": "none"}, "notes_on_the_results": {"notes": ["By Löwdin's projections, Sb's valence shell holds 0.99 s and 1.74 p electrons, of which the p orbital along the axis of Vzz holds 0.57 electrons, and the two across it 0.58 each on average. These counts move charge from anions to cations, so they compare only between sites with like neighbours, and to about 0.03 electron. In our tests an imbalance of under 0.2 electron followed the gradient poorly. In a few test crystals an s electron was worth about −19 mm/s of shift, and a p electron +1."]}, "run_times": {"this_property": ["r²SCAN single point with electric field gradients (18 atoms, 196 k-points): 15 s on 4 vCPUs (AMD EPYC).", "r²SCAN single point (18 atoms, 196 k-points): 23 s on 4 vCPUs (AMD EPYC).", "Together these used 2.5 vCPU-minutes."]}}